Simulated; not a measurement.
{"formula": "ScAu", "space_group": "Pm-3m", "property": "pair of antisites", "of": {"defect": "Au and Sc on each other's sites", "charge": 0}, "method": {"name": "r²SCAN supercell, relaxed in a fixed cell", "program": "dft", "known_error": "It wasn't checked against measurement; in our tests larger cells changed it by up to 0.52 eV, and may change it by more where the two atoms aren't neighbours or leave their sites."}, "notes": ["Two nearby atoms of unlike elements, from among Au and Sc, were exchanged in a supercell of 54 atoms that repeats every 10.2 Å, and all atoms were relaxed in the fixed cell.", "The values leave out spin–orbit coupling."], "caution": "Some of these results are doubtful; see the notes after them.", "values": {"energy_to_exchange_two_nearby_atoms_eV": 1.99}, "structure": {"cell": {"a": 3.384}, "sites": [["Sc", "1a", 0, 0, 0], ["Au", "1b", 0.5, 0.5, 0.5]], "relaxed_in": "r²SCAN", "starting_structure": "a measured one from the Crystallography Open Database"}, "ground_state": {"method": "r²SCAN", "program": "dft", "energy_above_hull_meV_per_atom": 0, "magnetic_order": "none"}, "notes_on_the_results": {"notes": ["The pair is Au–Sc (2.93 Å), whose exchange takes 1.99 eV.", "The mean distance to the atoms that were nearest to each site goes from 2.93 to 3.10 Å with Sc on Au's site (1 Au and 7 Sc, which end at 2.81 to 3.36 Å) and from 2.93 to 3.00 Å with Au on Sc's site (1 Sc and 7 Au, which end at 2.81 to 3.08 Å). Those atoms are each site's nearest before the swap, and needn't be so afterwards. The distances that shorten by 0.4 Å or more, to under 3.6 Å, are 6 Au–Sc from 3.38 to 2.93 Å.", "One Au lies 5.9 Å away, about as far as the supercell reaches, yet its bond to one Au, which is 4.8 Å from the defect, goes from 3.34 to 3.21 Å. So the distortion may be that of the defect and its copies together, and a lone one's may differ. A learned potential (PET-OMat) gave DFT its first guess, and found no other low minimum by pushing the atoms around this pair, leaving aside any in which it goes back."]}, "run_times": {"this_property": ["The learned potential PET-OMat, relaxations of a supercell with an antisite pair (54 atoms, 1 defect position): 29 s on 16 vCPUs (Intel Xeon).", "r²SCAN relaxation in a fixed cell, 2 runs (54 atoms, 3×3×3 k-mesh, 4 steps): 40 to 46 s each on 16 vCPUs (AMD EPYC).", "r²SCAN single point, 4 runs (54 atoms): from 66 s (3×3×3 k-mesh, spin-polarised) to 1.8 min (128 k-points) on 16 vCPUs (AMD EPYC), summing to 6.0 min.", "r²SCAN single point, 2 runs (2 atoms): 3 s (9×9×9 k-mesh) and 4 s (3,456 k-points) on 4 vCPUs (AMD EPYC).", "Together these used 2.1 vCPU-hours.", "Its runs, timed or not, include those on the perfect crystal."]}}